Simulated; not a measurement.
{"formula": "C12H14CoF2N2O8", "space_group": "C2/m", "property": "magnetic ground state among collinear orders", "method": {"name": "r²SCAN+rVV10", "program": "dft", "known_error": "On insulators without a U in our tests, it told rightly whether a magnet has a net moment or is an antiferromagnet in 124 of 135, missed measured ordered moments by 0.4 μB on average, and gave an order to 9 of 22 that really have none. Its competing phases and elements may have used any of our builds. Put on one zero, their energies agreed within 0.13 meV per atom in nine of ten, but about one magnetic run in fifty ended in another state."}, "notes": ["The moments are spins alone, and a site's is that within a sphere whose radius is about 0.4 of its atom's shortest bond.", "Without a U, the gap in r²SCAN+rVV10 of a compound with moments on an open d shell can be several times too narrow."], "caution": "Some of these results are doubtful; see the notes after them.", "values": {"magnetic_order": "ferromagnetic", "kind_of_order_is_decided_in_this_method": false, "net_moment_μB_per_formula_unit": 3.0, "magnetisation_T": 0.098, "site_moments_μB": {"N": 0.03, "Co": 2.61}, "list_of_orders": [{"order": "spins opposed in none of the Co–Co pairs at 6.54 Å, none at 8.01 Å and all at 8.36 Å", "energy_meV_per_magnetic_atom": -0.2}, {"order": "spins opposed in all of the Co–Co pairs at 6.54 Å, half at 8.01 Å and none at 8.36 Å", "energy_meV_per_magnetic_atom": -0.2}, {"order": "spins opposed in all of the Co–Co pairs at 6.54 Å, half at 8.01 Å and all at 8.36 Å", "energy_meV_per_magnetic_atom": -0.2}, {"order": "spins opposed in none of the Co–Co pairs at 6.54 Å, all at 8.01 Å and none at 8.36 Å", "energy_meV_per_magnetic_atom": -0.2}, {"order": "parallel spins", "energy_meV_per_magnetic_atom": 0}]}, "structure": {"cell": {"a": 14.632, "b": 6.542, "c": 8.364, "beta": 117.4}, "sites": [["N", "4i", 0.1392, 0, 0.2408], ["H", "4i", 0.0679, 0, 0.405], ["H", "4i", 0.2275, 0, 0.1028], ["H", "4i", 0.3992, 0, 0.6801], ["H", "8j", 0.0881, 0.1712, 0.8245], ["H", "8j", 0.1026, 0.3244, 0.9787], ["Co", "2a", 0, 0, 0], ["C", "4i", 0.1411, 0, 0.4019], ["C", "4i", 0.2288, 0, 0.2338], ["C", "4i", 0.2259, 0, 0.7376], ["C", "4i", 0.2323, 0, 0.5633], ["C", "4i", 0.3215, 0, 0.3893], ["C", "4i", 0.3261, 0, 0.5584], ["O", "4i", 0.1365, 0, 0.7243], ["O", "4i", 0.3082, 0, 0.8832], ["O", "8j", 0.0534, 0.2291, 0.8907], ["F", "4i", 0.4074, 0, 0.3711]], "relaxed_in": "r²SCAN+rVV10", "starting_structure": "a measured one from the Crystallography Open Database"}, "ground_state": {"method": "r²SCAN+rVV10", "program": "dft", "energy_above_hull_meV_per_atom": 201}, "notes_on_the_results": {"notes": ["By their coarse meshes of k-points, the list's energies can be several meV off.", "The lowest orders that were compared lie within 1 meV per magnetic atom of each other, so in this method the crystal would order only below about 10 K, if at all, unless other pairs of spins couple more strongly.", "Its volume ends 6% smaller than in the measured structure from which it began. The calculation leaves out thermal and zero-point expansion.", "The magnetic order is undecided, since the lowest states are too close to rank with confidence. One of them has opposed spins and no net moment, and the values are for another.", "No state is clearly lower than this one, of those found from seven collinear starts. The list's distances and energies, per Co, are from rougher runs with fewer k-points, on the structure relaxed from parallel spins. With the full k-points, and relaxed only where that promised a gain, the best other state lies 0.2 meV per Co lower. That is so slight that parallel spins are shown by convention. The list leaves out further states, from 0.0 up.", "Other spin states of Co were relaxed from the one that is given, of a net 3 μB per Co, with any net moment held. They kept its symmetry, so another distortion could lower them. The state of 1 μB lies 164 meV per Co higher."]}}